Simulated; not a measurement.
{"formula": "Y4RhZn2Al", "space_group": "R-3m", "property": "surface energy and work function", "of": {"face": "(0 0 0 1)", "terminations": ["Zn, with Y at 0.73 Å beneath it as cut", "Y, with Rh at 0.91 Å beneath it as cut"]}, "method": {"name": "r²SCAN on a slab", "program": "dft", "known_error": "In our r²SCAN tests, work functions were 0.2 eV too low on average and up to 0.7 (37 faces of 16 crystals), and five elements' mean surface energies within 21% of measurement; compounds' are untested."}, "notes": ["The surface stress is rough: in our test on one face of a metal, it went from 0.8 to 1.9 N/m with the mesh and the thickness.", "The cut breaks 18.4 Y–Zn (3.09 to 3.16 Å), 13.8 Y–Y (3.52 Å), 4.6 Y–Al (3.16 Å) and 4.6 Y–Rh (2.91 Å) bonds per nm², for the two new faces together.", "The slab's two sides differ, so its energy and stress are their means, and any pair of numbers is in the order of the terminations.", "The slab is bare and stoichiometric. A learned potential (PET-OMat) chose its cut and starting positions, from which r²SCAN relaxed it, with its middle held. A reconstruction may have been missed, and no other thickness was tried."], "values": {"mean_surface_energy_J_per_m2": 1.28, "work_function_eV": [3.9, 2.67], "mean_tensile_surface_stress_averaged_over_directions_N_per_m": 1.8, "outer_atoms_move_out_from_slab_middle_A": [{"Zn": -0.22}, {"Y": 0.01}]}, "structure": {"cell": {"a": 5.004, "c": 24.413}, "sites": [["Y", "6c", 0, 0, 0.1193], ["Y", "6c", 0, 0, 0.3706], ["Rh", "3a", 0, 0, 0], ["Zn", "6c", 0, 0, 0.2439], ["Al", "3b", 0, 0, 0.5]], "relaxed_in": "r²SCAN", "starting_structure": "a calculated one from the Alexandria database", "slab": {"atoms": 16, "thickness_A": 16.3, "surface_cell": {"a": 5.0, "b": 5.0, "gamma": 120.0}}}, "ground_state": {"method": "r²SCAN", "program": "dft", "energy_above_hull_meV_per_atom": 28, "magnetic_order": "none"}, "notes_on_the_results": {"notes": ["Another cut of this face gives 1.33 J/m², as the mean of its two sides."]}, "run_times": {"this_property": ["The learned potential PET-OMat, first guess at the structure, which DFT may not use (8 atoms): 9 s on 4 vCPUs (AMD EPYC).", "The learned potential PET-OMat, screening and relaxations of candidate slabs, 4 runs (at most 112 atoms): from 23 s (1 face) to 3.6 min (14 faces) on 16 vCPUs, summing to 5.2 min.", "r²SCAN relaxation in a fixed cell, 5 runs (cell with vacuum, 5 steps): from 25 s (16 atoms, 64 k-points) to 93 s (24 atoms, 64 k-points) on 16 vCPUs (Intel Xeon), summing to 5.6 min.", "r²SCAN single point, 9 runs: from 17 s (16 atoms, 121 k-points, cell with vacuum) to 1.8 min (48 atoms, 44 k-points, cell with vacuum) on 16 vCPUs (Intel Xeon), summing to 9.1 min.", "r²SCAN single point (8 atoms, 968 k-points): 48 s on 4 vCPUs (Intel Xeon).", "Together these used 5.4 vCPU-hours.", "These runs were for 5 cuts of its faces together."]}}